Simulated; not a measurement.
{"formula": "TiFeSb", "space_group": "Pnma", "property": "Mössbauer parameters", "of": {"nucleus": "121Sb"}, "method": {"name": "r²SCAN", "program": "dft", "known_error": "In our tests its isomer shifts missed 16 measured ones by 0.5 mm/s on average, and its quadrupole couplings missed 83 measured ones of various elements, three of them Sb's, by 10% in the median."}, "notes": ["The parameters are for atoms at rest. Velocities are for the γ ray of 37.13 keV. The coupling is eQVzz, for the ground level's tabulated quadrupole moment Q of −543 mb (Stone, IAEA, INDC(NDS)-0833, 2021).", "The hyperfine field rests on the calculated magnetic order, leaves out its orbital and dipolar parts, and isn't given as a value. At Sb in Pd₂MnSb it was 15% too large (Phys. Rev. C 13, OSTI 7362589).", "The isomer shift is against InSb, from the density at the nucleus by a straight line that is fitted to the measured shifts of 16 sites. In our tests that line put InSb itself at +0.47 mm/s, and not at zero. How well it ranks similar crystals hasn't been tested.", "Spin–orbit coupling is left out, which can move the gradients at and beside Sb. In our tests it moved some heavy elements' by next to nothing, and Bi's in Bi₂Se₃ by over half.", "The gradients are those of the magnetic state, whose order, uneven filling of the orbitals or slight distortion can give a site a gradient or an asymmetry that the structure's symmetry forbids.", "The remaining notes are on the crystal's structure and ground state.", "r²SCAN puts the magnetic metals Cr, Fe and Co too low in energy beside many of their compounds, so one that has been made can seem unstable, most of all where that element is among its competing phases.", "r²SCAN can give a metal moments that are too large, or that the real one lacks, and can choose the wrong order."], "caution": "The crystal's structure or ground state is in some doubt; see the notes after the results.", "structure": {"cell": {"a": 6.638, "b": 4.239, "c": 7.285}, "sites": [["Ti", "4c", 0.0027, 0.25, 0.241], ["Fe", "4c", 0.1293, 0.25, 0.5743], ["Sb", "4c", 0.2407, 0.25, 0.9112]], "relaxed_in": "r²SCAN", "starting_structure": "a guess, made by putting other elements into a known structure and scaling its cell"}, "values": {"sites": {"Sb": {"isomer_shift_mm_per_s": 2.7, "quadrupole_coupling_mm_per_s": -1.38, "Vzz_1e21_V_per_m2": 3.15, "asymmetry": 0.46, "Vzz_axis": "at 52° to its shortest bond (to Fe)", "contact_hyperfine_field_T": null}}}, "ground_state": {"method": "r²SCAN", "program": "dft", "energy_above_hull_meV_per_atom": 113, "magnetic_order": "antiferromagnetic"}, "notes_on_the_results": {"notes": ["At Sb the calculation gives a contact hyperfine field of size 2.3 T.", "By Löwdin's projections, Sb's valence shell holds 1.55 s and 3.93 p electrons, of which the p orbital along the axis of Vzz holds 1.27 electrons, and the two across it 1.33 each on average. These counts move charge from anions to cations, so they compare only between sites with like neighbours, and to about 0.03 electron. In our tests an imbalance of under 0.2 electron followed the gradient poorly. In a few test crystals an s electron was worth about −19 mm/s of shift, and a p electron +1.", "The remaining notes are on the crystal's structure and ground state.", "Another structure of this formula, one from the Materials Project in space group F-43m, lies 91 meV per atom below the crystal."]}, "run_times": {"this_property": ["r²SCAN single point with electric field gradients, 2 runs (12 atoms, spin-polarised): 79 s (432 k-points) and 2.4 min (924 k-points) on 16 vCPUs (Intel Xeon).", "r²SCAN single point (12 atoms, 432 k-points, spin-polarised): 1.7 min on 16 vCPUs (Intel Xeon).", "Together these used 86 vCPU-minutes."]}}